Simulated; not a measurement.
{"material": "amorphous Al₇₁Na₂₉ oxide", "family": "silicate glasses and oxynitrides", "design": {"base": "Al", "second": "Na", "second_percent": 29, "third": null, "third_percent": 0, "fourth": null, "fourth_percent": 0, "nitrogen": 0}, "nominal_atomic_percent": {"Al": 32.13, "Na": 13.12, "O": 54.75}, "method": "One cell of this glass, which learned potentials quenched from the melt and DFT then relaxed. One cell's values scatter about the glass's. Springs kept the hot anions from pairing. So fast a quench leaves more disorder than a real glass has, and the composition may really crystallise or unmix. VASP then calculated the cells in r²SCAN+rVV10 at one k-point, without spin. A cell counts as relaxed if no force is over 0.15 eV/Å. A learned potential proposes how the ions follow a strain or a field, and directions in which it slides are pinned. That can leave one cell's modulus a fifth too high. The moduli are Voigt's averages, an upper bound. Neighbours are counted within 1.32 times the cation's usual distance to its three nearest anions, and their means are over the cations. The mean bond length averages each kind of bond's median. The formation energy is from the elements' crystals and molecules, whose runs had their own cutoff and k-meshes, with no correction. The electrons' responses are plain r²SCAN's. The spectrum is of independent electrons on a finer mesh, with the empty bands raised by HSE06's shift. Tauc's line is fitted where α is 30,000 to 200,000 per cm, and no gap is given where it ends well below the cells' lowest transitions. The index is at 633 nm, from ε∞ in a finite field, with that spectrum's dispersion.", "check_against_measurements": {"summary": "Against measurements on dense films and bulk glasses of oxides and oxynitrides, this method's mean error, and its root-mean-square error in a change, were: density 1% low and 5% (45 cases); Young's modulus 18% low and 21% (29 cases); index 1% high and 3% (34 cases); dielectric constant κ 3% low and 37% (76 cases); Tauc gap 13% low and 23% (31 cases, and 1 with no value). Over amorphous materials of all sorts, they were 1% high and 2% for 50 bond lengths, and 1% high and 13% for 53 coordination numbers. No formation energy or thermal conductivity was compared.", "properties": {"density": {"bar": "met", "least_change_taken_as_resolved": "12%"}, "Young's modulus": {"bar": "missed, with an error in a change of 21% (23% among films), against a bar of 11% and 64% for predicting no change", "least_change_taken_as_resolved": "26%"}, "refractive index": {"bar": "missed, with an error in a change of 4.1% among films, against a bar of 3.5% and 19% for predicting no change", "least_change_taken_as_resolved": "7%"}, "dielectric constant κ": {"bar": "missed, with an error in a change of 37% (45% among films), against a bar of 15% and 90% for predicting no change", "least_change_taken_as_resolved": "45%"}, "Tauc gap": {"bar": "missed, with an error in a change of 23%, against a bar of 9% and 39% for predicting no change", "least_change_taken_as_resolved": "26%"}, "mean bond length": {"bar": "missed, with an error in a change of 2.7% among films, against a bar of 2% and 22% for predicting no change", "least_change_taken_as_resolved": "4%"}, "mean coordination number": {"bar": "missed, with an error in a change of 13% (15% among films), against a bar of 10% and 69% for predicting no change", "least_change_taken_as_resolved": "17%"}}}, "atoms_in_the_cell": {"Al": 33, "Na": 13, "O": 56}, "density_g_per_cm3": 2.775, "youngs_modulus_gpa": 107.598, "mean_coordination": 4.696, "mean_bond_length_angstrom": 2.009, "formation_energy_ev_per_atom": -3.005, "bulk_modulus_gpa": 86.153, "shear_modulus_gpa": 41.645, "failures": [], "structure_from_the_learned_potential": {"cubic_cell_side_angstrom": 10.774, "positions_angstrom": {"Al": [[1.235, 7.432, 3.483], [1.161, 9.617, 1.295], [2.677, 4.98, 5.319], [8.519, 7.891, 2.966], [3.348, 10.538, 10.481], [7.003, 0.058, 9.494], [7.784, 3.211, 10.243], [1.807, 1.182, 2.631], [6.359, 2.456, 6.49], [9.266, 9.22, 8.198], [6.833, 5.006, 7.562], [5.875, 7.693, 4.007], [7.51, 7.618, 6.252], [4.652, 6.912, 7.085], [1.143, 9.416, 8.923], [3.133, 9.615, 4.683], [9.712, 6.433, 7.777], [3.398, 7.772, 9.6], [10.525, 8.619, 5.255], [2.992, 2.845, 0.048], [4.139, 10.022, 7.793], [6.812, 5.158, 2.012], [5.167, 2.118, 9.251], [9.712, 0.073, 3.339], [0.002, 3.902, 9.679], [9.23, 1.65, 8.197], [9.398, 4.897, 1.484], [7.13, 9.898, 1.741], [5.136, 5.288, 9.977], [6.97, 1.897, 3.383], [10.043, 2.896, 3.941], [5.602, 4.473, 4.4], [0.127, 3.609, 6.731]], "Na": [[1.769, 7.6, 6.803], [3.837, 1.834, 5.129], [0.828, 0.6, 5.827], [1.628, 4.248, 2.656], [4.284, 7.252, 1.572], [7.463, 7.426, 10.538], [0.346, 7.174, 10.659], [9.605, 5.705, 4.637], [4.454, 10.395, 2.393], [9.66, 0.411, 0.268], [7.8, 0.07, 5.806], [2.566, 4.988, 8.413], [2.347, 1.966, 7.981]], "O": [[9.432, 7.644, 9.028], [6.472, 0.615, 2.311], [7.214, 9.735, 0.025], [5.999, 5.814, 0.616], [2.465, 2.553, 1.658], [2.507, 10.73, 1.206], [8.776, 9.632, 2.39], [3.626, 6.176, 10.156], [6.593, 8.377, 2.441], [10.514, 4.833, 8.099], [9.42, 2.658, 9.73], [3.282, 6.108, 6.503], [0.088, 9.665, 7.558], [7.959, 3.978, 1.015], [1.766, 5.91, 4.102], [9.859, 10.195, 4.942], [1.795, 3.856, 6.364], [7.119, 4.284, 9.092], [5.859, 5.973, 3.447], [9.753, 3.674, 5.467], [0.293, 0.091, 2.224], [1.748, 7.785, 9.012], [6.234, 1.628, 4.961], [5.486, 5.908, 8.262], [8.399, 6.294, 2.064], [5.798, 7.38, 5.888], [3.86, 1.39, 10.218], [7.765, 7.752, 4.545], [0.01, 2.024, 7.511], [0.739, 1.985, 3.871], [8.077, 6.146, 7.086], [1.553, 8.684, 4.804], [4.488, 3.648, 10.082], [6.398, 4.224, 6.028], [10.231, 7.699, 3.676], [6.553, 3.631, 3.124], [2.638, 10.407, 8.815], [1.525, 8.014, 1.874], [3.997, 8.955, 10.735], [4.944, 2.41, 7.541], [0.417, 9.646, 10.488], [4.223, 8.282, 8.068], [10.437, 5.079, 0.132], [10.335, 7.255, 6.354], [7.833, 1.96, 7.25], [2.833, 0.301, 3.779], [3.543, 10.332, 6.224], [1.646, 3.306, 9.762], [10.146, 4.225, 2.844], [8.74, 0.049, 8.902], [7.926, 9.027, 7.112], [4.321, 8.577, 3.91], [3.942, 4.07, 4.538], [6.77, 1.769, 10.033], [8.788, 1.63, 3.481], [5.499, 0.005, 8.602]]}}, "structure_relaxed_by_dft": {"cubic_cell_side_angstrom": 10.766, "positions_angstrom": {"Al": [[1.23, 7.429, 3.486], [1.149, 9.615, 1.297], [2.676, 4.978, 5.325], [8.514, 7.891, 2.965], [3.342, 10.537, 10.479], [7.005, 0.052, 9.476], [7.784, 3.204, 10.237], [1.809, 1.188, 2.621], [6.352, 2.438, 6.477], [9.257, 9.209, 8.198], [6.834, 4.997, 7.551], [5.869, 7.694, 4.007], [7.497, 7.615, 6.247], [4.645, 6.907, 7.085], [1.138, 9.408, 8.918], [3.125, 9.617, 4.685], [9.704, 6.418, 7.769], [3.399, 7.769, 9.606], [10.514, 8.621, 5.265], [3.001, 2.855, 0.043], [4.133, 10.015, 7.795], [6.81, 5.152, 2.012], [5.167, 2.102, 9.238], [9.696, 0.076, 3.334], [0.007, 3.901, 9.673], [9.228, 1.641, 8.184], [9.395, 4.904, 1.483], [7.118, 9.88, 1.725], [5.138, 5.282, 9.964], [6.955, 1.893, 3.366], [10.03, 2.9, 3.938], [5.604, 4.471, 4.397], [0.13, 3.599, 6.724]], "Na": [[1.763, 7.615, 6.808], [3.827, 1.839, 5.134], [0.835, 0.606, 5.803], [1.628, 4.223, 2.698], [4.328, 7.248, 1.559], [7.491, 7.404, 10.532], [0.336, 7.177, 10.66], [9.612, 5.705, 4.633], [4.437, 10.376, 2.384], [9.627, 0.389, 0.28], [7.783, 0.055, 5.778], [2.562, 4.989, 8.409], [2.343, 1.968, 7.969]], "O": [[9.421, 7.631, 9.021], [6.461, 0.609, 2.295], [7.228, 9.715, 0.011], [6.0, 5.803, 0.612], [2.471, 2.558, 1.655], [2.496, 10.727, 1.208], [8.763, 9.626, 2.386], [3.633, 6.171, 10.148], [6.579, 8.367, 2.434], [10.509, 4.822, 8.09], [9.42, 2.655, 9.716], [3.266, 6.112, 6.512], [0.089, 9.639, 7.543], [7.96, 3.978, 1.016], [1.755, 5.909, 4.117], [9.844, 10.193, 4.938], [1.802, 3.842, 6.363], [7.129, 4.272, 9.076], [5.868, 5.971, 3.451], [9.742, 3.677, 5.465], [0.287, 0.096, 2.227], [1.75, 7.779, 9.016], [6.217, 1.617, 4.945], [5.484, 5.896, 8.251], [8.393, 6.296, 2.069], [5.788, 7.367, 5.882], [3.854, 1.392, 10.206], [7.751, 7.78, 4.542], [0.015, 2.01, 7.494], [0.741, 2.001, 3.857], [8.072, 6.14, 7.071], [1.547, 8.684, 4.807], [4.496, 3.642, 10.064], [6.397, 4.208, 6.02], [10.218, 7.702, 3.679], [6.547, 3.627, 3.119], [2.636, 10.391, 8.817], [1.516, 8.012, 1.875], [4.0, 8.956, 10.737], [4.94, 2.406, 7.529], [0.407, 9.643, 10.48], [4.22, 8.274, 8.069], [10.432, 5.084, 0.127], [10.331, 7.24, 6.347], [7.823, 1.929, 7.237], [2.825, 0.308, 3.78], [3.519, 10.329, 6.232], [1.654, 3.313, 9.747], [10.135, 4.237, 2.85], [8.747, 0.047, 8.899], [7.91, 9.023, 7.117], [4.317, 8.58, 3.915], [3.942, 4.074, 4.537], [6.77, 1.76, 10.027], [8.774, 1.632, 3.473], [5.493, 0.011, 8.599]]}}, "run_times": ["melt and quench on the learned potential PET-MAD-S 1.6 (with VASP's single points, to correct its pressure), 6 runs (97 to 102 atoms): 6,674 to 14,205 s each on 4 vCPUs (AMD EPYC).", "r²SCAN+rVV10 relaxation in VASP, 6 runs (97 to 102 atoms): 423 to 806 s each on 16 vCPUs (AMD EPYC).", "r²SCAN response to a field in VASP, 4 runs (97 to 102 atoms): 580 to 1,418 s each on 16 vCPUs (AMD EPYC, Intel Xeon).", "r²SCAN+rVV10 force constants in VASP, 4 runs (97 to 102 atoms): 697 to 1,181 s each on 16 vCPUs (AMD EPYC, Intel Xeon).", "r²SCAN+rVV10 elastic constants in VASP, 6 runs (97 to 102 atoms): 1,290 to 1,958 s each on 16 vCPUs (AMD EPYC, Intel Xeon).", "HSE06 levels in VASP, 4 runs (97 to 102 atoms): 115 to 152 s each on 16 vCPUs (AMD EPYC, Intel Xeon).", "r²SCAN optical spectrum in VASP, 4 runs (97 to 102 atoms): 478 to 687 s each on 16 vCPUs (AMD EPYC)."]}